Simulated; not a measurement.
{"formula": "Y3RuAl3Ge2", "space_group": "P-62m", "property": "orbital make-up of the electronic states", "method": {"name": "r²SCAN, with Löwdin's projections of the states", "program": "our DFT code", "known_error": "In our tests on 61 crystals, our DFT code and VASP agreed within 0.05 eV on a centre and 1 point on a share nine times in ten, but another choice of orbitals often changes a share by 10 to 60% of itself, and typically moves a centre by 0.1 eV, or by 0.3 for an early metal's d and 0.7 for a metal's p."}, "notes": ["Our DFT code projects the states on free atoms' orbitals, made orthogonal by Löwdin's method, and our own script averages over energy, so counts and shares are approximate.", "A shell's centre is the mean energy of the middle 80% of its filled states, over all its element's atoms, and its marks are the means around their 10% and 90% points. Its count includes its share of the bonds, so a formally empty shell has one too.", "Energies are from the Fermi level, and states are counted down to −12 eV, or −17 for Y 4d, Al 3p, Ge 4s and Ge 4p. A shell may have gaps between its marks, so its centre is a mean and needn't be a level. Weight in a distant band can pull a mark far out, and the centre too.", "Densities of states are of both spins, and are converged to about 5%, except beside narrow peaks and in dips. Those at the Fermi level are averaged over about 0.1 eV, so beside a steep edge they take in its tail.", "The rest of the states lies in shells that aren't named, such as most elements' outer s, or in no orbital, as between the atoms. Most metals' empty p shells aren't projected on, so their neighbours' counts and shares take in part of that weight.", "The d shell of Y is wide enough to take in part of the neighbours' states, so its weight in the filled states and at the Fermi level can be too high."], "values": {"filled_shells": {"Y 4d": {"electrons_per_atom": 2.1, "centre_eV": -2.48, "lower_mark_eV": -6.9, "upper_mark_eV": -0.6}, "Ru 4d": {"electrons_per_atom": 7.5, "centre_eV": -1.99, "lower_mark_eV": -3.7, "upper_mark_eV": -0.8}, "Al 3p": {"electrons_per_atom": 2.1, "centre_eV": -3.12, "lower_mark_eV": -7.7, "upper_mark_eV": -0.6}, "Ge 4s": {"electrons_per_atom": 1.3, "centre_eV": -8.91, "lower_mark_eV": -9.9, "upper_mark_eV": -5.0}, "Ge 4p": {"electrons_per_atom": 3.1, "centre_eV": -2.71, "lower_mark_eV": -5.3, "upper_mark_eV": -1.1}}, "states_at_the_fermi_level_per_eV_per_atom": 0.26, "mean_states_per_eV_per_atom_in_ranges_from_the_fermi_level": {"−1.5 to 0 eV": 0.53, "−0.3 to 0 eV": 0.29, "0 to 0.3 eV": 0.2, "0 to 1.5 eV": 0.34}, "shares_at_the_fermi_level_percent": {"Y 4d": 50, "Al 3p": 20, "Ru 4d": 12, "Ge 4p": 8, "the rest": 10}, "states_at_the_fermi_level_per_eV_per_atom_of_its_element": {"Y 4d": 0.39, "Ru 4d": 0.29, "Al 3p": 0.16, "Ge 4s": 0.003, "Ge 4p": 0.094}}, "structure": {"cell": {"a": 6.967, "c": 4.237}, "sites": [["Y", "3f", 0.417, 0, 0], ["Ru", "1a", 0, 0, 0], ["Al", "3g", 0.7749, 0, 0.5], ["Ge", "2d", "1/3", "2/3", 0.5]], "relaxed_in": "r²SCAN", "starting_structure": "a calculated one from the Alexandria database"}, "ground_state": {"method": "r²SCAN", "program": "our DFT code", "energy_above_hull_meV_per_atom": 0, "magnetic_order": "none"}, "notes_on_the_results": {"notes": ["Within 1.5 eV of the Fermi level the density of states, per eV and atom and averaged over about 0.1 eV, is highest (1.04) at the lower end of that range. Within 1.5 eV of the Fermi level it is lowest (0.19) at +0.20 eV."]}, "run_times": {"this_property": ["Our DFT code, r²SCAN single point with density of states (9 atoms, 324 k-points, 1,936-point k-mesh for the density of states): 19 s on 16 vCPUs (AMD EPYC)."]}}